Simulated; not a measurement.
{"fragment": "Al", "formula": "Al", "face": "Rh(111)", "about": "Part of a network of reactions for the thermal atomic layer deposition of Rh on itself. The slab was cut from the crystal at rev-vdW-DF2's lattice (a = 3.811 Å), and is 6.6 Å thick, with its lowest 50% of atoms held. In rev-vdW-DF2's tests of this slab with Cl, CO and an adatom, a finer k-mesh than the energies' moved an energy of adsorption by up to 0.01 eV (0.6%), a wider cell (where the site was the same) by 0.04 eV (2.1%), and more held layers by 0.06 eV (3.0%), where the percentages are of those energies' mean size. The clean slab has no moment in rev-vdW-DF2, but r²SCAN+rVV10 has a magnetic state that is 3 meV an atom lower, which isn't used.", "method": "Plane-wave PAW DFT. rev-vdW-DF2 made the structures and vibrations, from starts that learned potentials proposed, and r²SCAN+rVV10, optB88-vdW and RPBE are single points on those structures. optB88-vdW is close kin to rev-vdW-DF2, so their agreement shows little, and RPBE has no dispersion, so it binds large fragments too weakly. A star marks what is adsorbed. Each fragment is alone in its cell on a clean face, where a film that grows is crowded and rough. Energies are electronic, with no zero-point energy unless they say so. The slab is Rh64, with its lowest 32 atoms held, in a cell of 1.01 nm² by 22.5 Å, with a dipole correction. Its k-mesh is 2×2 shifted for structures and 3×3 shifted for energies, which are extrapolated from a Gaussian smearing of 0.2 eV. Each energy had a search for lower electronic states. rev-vdW-DF2's also tested for a magnet, and the other methods have spin only where it found one. Free molecules and solids were relaxed in rev-vdW-DF2 too, in cells and meshes of their own, and each method has one cutoff for them and the slab. Atoms count as bonded within 1.22 times the sum of their covalent radii plus 0.1 Å, and hollows of different stacking aren't told apart. Wavenumbers are with the slab held still, so by the reduced mass the stretch of a bond to one of its atoms is too low, by up to about half where that atom is much the lighter.", "search": "The learned potential PET-MAD relaxed 32 starts, which were made by docking it at random sites. Another learned potential relaxed 48 more starts. DFT relaxed 2 of the proposed structures.", "known_errors": ["Against 9 binding energies of H, O and small molecules on Ru, Rh and Ir, derived from measurements, the mean absolute error was 0.33 eV (29% of the mean size) in rev-vdW-DF2, 0.49 (43%) in r²SCAN+rVV10, 0.33 (29%) in optB88-vdW and 0.29 (25%) in RPBE. In rev-vdW-DF2, all of them were too strong. RPBE's error is mostly that of NH₃ and two alkanes, which it binds too weakly or not at all. In rev-vdW-DF2, 7 differences between them of over 0.2 eV (0.61 on average) were 25% off, and 100% had the right sign. So rev-vdW-DF2 missed our pass mark (0.2 eV and 25%, with differences under 50% off and 85% right in sign). Trends between faces are barely tested. No measured case had a halogen, a precursor or a large ligand, or was on Mo or a compound.", "A random 75 early fragments were searched again, about three times as hard and from another seed. In rev-vdW-DF2 that found a state over 0.1 eV lower (3% of a mean formation energy) in 6 of them, by at most 0.8 eV. The larger ones among them had had about 50 to 65 starts on PET-MAD, where later ones have 112."], "formation_energy_eV": {"reaction": "Al(solid) → Al*", "rev-vdW-DF2": -1.11, "r²SCAN+rVV10": -1.08, "optB88-vdW": -1.18, "RPBE": -0.75, "range": "0.43 eV, 42% of their mean size (0.10 eV without RPBE)", "signs": "agree"}, "in_rev-vdW-DF2": {"bonded": "Al to 3 Rh", "bonds_to_the_slab_Å": {"Al1–Rh(s)": [2.42, 2.42, 2.42]}, "bader_charge_e": 1.19, "work_function_eV": {"clean": 5.43, "with_it": 5.01}, "d_band_centre_of_the_bonded_atoms_when_clean_eV": -1.77, "largest_move_of_a_slab_atom_Å": 0.09, "wavenumbers_cm-1": "168 169 300", "poses_and_their_eV_above_it_on_the_structures_mesh": [["Al to 3 Rh", 0.0], ["Al to 3 Rh", 0.09]], "structure_Å": "Al1 0.00 0.00 1.82; Rh(s) -1.42 -0.81 0.04; Rh(s) -0.01 1.64 0.04; Rh(s) 1.42 -0.82 0.04"}, "run_times": ["a search for a fragment's poses with the learned potential PET-MAD (65 atoms): 44 s on 16 vCPUs (AMD EPYC).", "relaxations with a learned potential, and not DFT (65 atoms): 5 s on one shared H100.", "rev-vdW-DF2 relaxation of a slab, 3 runs (64 to 65 atoms): 27 to 39 s each on 16 vCPUs (AMD EPYC).", "rev-vdW-DF2 single point on a slab, with a search for lower electronic states, 3 runs (64 to 65 atoms): 21 to 289 s each on 16 vCPUs (AMD EPYC).", "r²SCAN+rVV10 single point on a slab, with a search for lower electronic states, 2 runs (64 to 65 atoms): 103 to 107 s each on 16 vCPUs (AMD EPYC).", "optB88-vdW single point on a slab, with a search for lower electronic states, 2 runs (64 to 65 atoms): 43 to 157 s each on 16 vCPUs (AMD EPYC, Intel Xeon).", "RPBE single point on a slab, with a search for lower electronic states, 2 runs (64 to 65 atoms): 26 to 32 s each on 16 vCPUs (AMD EPYC).", "rev-vdW-DF2 force constants of an adsorbate by finite differences in the DFT code (65 atoms): 97 s on 16 vCPUs (AMD EPYC)."]}